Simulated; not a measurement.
{"formula": "SrFePdAl5", "space_group": "Imm2", "property": "relaxed structure and formation energy", "method": {"name": "r²SCAN", "program": "dft", "known_error": "On magnetic metals in our tests, it missed measured formation enthalpies by 0.08 eV per atom and volumes by 2% on average. Its competing phases and elements may have used any of our builds. Put on one zero, their energies agreed within 0.13 meV per atom in nine of ten, but about one magnetic run in fifty ended in another state."}, "notes": ["A learned potential took the relaxation's first steps, and DFT finished it. No distortion of lower symmetry was looked for, except any that an order of spins or orbitals brings, so the crystal may be unstable against one.", "The hull is built from a list of measured and predicted phases of these elements, in the same method. Most of those were relaxed by a learned potential and then loosely by DFT, which in a few left the potential's cell as it was.", "In our tests the cohesive energies of 22 transition metals missed by 0.4 eV per atom on average, and a compound carries its elements' errors in proportion.", "The states at the Fermi level are averaged over about 0.1 eV.", "A label such as Al1 counts that element's sites, in the structure's order.", "Our list of phases has no other structure of this formula, so none was compared.", "r²SCAN puts the magnetic metals Cr, Fe and Co too low in energy beside many of their compounds, so one that has been made can seem unstable, most of all where that element is among its competing phases. In our tests, the formation energies of CoSb, Co₂P, Zr₂Co, HfCo₂, FeGe, FeSi and Cr₃Si lay about 0.1 to 0.2 eV per atom above measured ones, but those of Pt's alloys with Cr or Fe (CrPt₃, FePt, FePt₃ and Fe₃Pt) lay about as far below.", "r²SCAN can give a metal moments that are too large, or that the real one lacks, and can choose the wrong order."], "caution": "Some of these results are doubtful; see the notes after them.", "values": {"formation_energy_eV_per_atom": -0.403, "energy_above_hull_meV_per_atom": 59, "cohesive_energy_eV_per_atom": 3.97, "band_gap_eV": 0.0, "states_at_fermi_level_per_eV_per_atom": 0.34, "unenhanced_sommerfeld_coefficient_mJ_per_K2_per_mol_of_atoms": 0.81, "density_g_per_cm3": 4.29, "volume_Å3_per_atom": 18.61, "magnetic_order": "ferromagnetic", "kind_of_order_is_decided_in_this_method": false, "net_moment_μB_per_formula_unit": 2.21, "dimensions_of_bonding": 3, "is_polar": true, "nearest_neighbours_Å": {"Fe–Al": 2.32, "Pd–Al": 2.41, "Sr–Fe": 3.31}, "neighbours": {"Sr": "2 Fe at 3.31 Å, 2 Pd at 3.31 Å, 14 Al at 3.44 to 3.69 Å and 2 Sr at 4.05 Å", "Fe": "7 Al (1 at 2.32, 2 at 2.50 and 4 at 2.56 Å) and 2 Sr at 3.31 Å", "Pd": "7 Al (1 at 2.41, 2 at 2.56 and 4 at 2.58 Å) and 2 Sr at 3.31 Å", "Al1": "1 Fe at 2.32 Å, 1 Pd at 2.41 Å (Fe–Al–Pd 180°), 8 Al (4 at 2.88 and 4 at 2.96 Å) and 2 Sr at 3.69 Å", "Al2": "2 Fe at 2.56 Å, 1 Pd at 2.56 Å, 6 Al at 2.70 to 3.18 Å and 3 Sr (2 at 3.47 and 1 at 3.66 Å)", "Al3": "1 Fe at 2.50 Å, 2 Pd at 2.58 Å, 6 Al at 2.81 to 3.18 Å and 3 Sr (2 at 3.44 and 1 at 3.68 Å)"}, "lowest_mixture_of_other_formulas": [{"formula": "SrPd2Al5", "space_group": "Immm", "share_of_atoms": 0.5, "formation_energy_eV_per_atom": -0.655, "structure_is_from": "OQMD"}, {"formula": "Fe3Al4", "space_group": "C2/m", "share_of_atoms": 0.219, "formation_energy_eV_per_atom": -0.251, "structure_is_by_analogy": true}, {"formula": "SrAl2", "space_group": "Imma", "share_of_atoms": 0.188, "formation_energy_eV_per_atom": -0.3, "structure_is_from": "the Materials Project"}, {"formula": "FeAl2", "space_group": "I4/mmm", "share_of_atoms": 0.094, "formation_energy_eV_per_atom": -0.251, "structure_is_by_analogy": true}], "energy_above_that_mixture_meV_per_atom": 59}, "structure": {"cell": {"a": 4.047, "b": 7.372, "c": 9.981}, "sites": [["Sr", "2a", 0, 0, 0], ["Fe", "2b", 0, 0.5, 0.2375], ["Pd", "2b", 0, 0.5, 0.7629], ["Al", "2b", 0, 0.5, 0.0047], ["Al", "4d", 0, 0.1831, 0.6591], ["Al", "4d", 0, 0.1906, 0.341]], "relaxed_in": "r²SCAN", "before_relaxation": {"source": "a calculated one from the Open Quantum Materials Database", "space_group": "Imm2", "cell": {"a": 4.028, "b": 7.337, "c": 10.032}, "sites": [["Sr", "2a", 0, 0, 0], ["Fe", "2b", 0, 0.5, 0.2358], ["Pd", "2b", 0, 0.5, 0.7637], ["Al", "2b", 0, 0.5, 0.006], ["Al", "4d", 0, 0.1813, 0.661], ["Al", "4d", 0, 0.1977, 0.343]]}}, "notes_on_the_results": {"notes": ["The formation energy is relative to fcc Sr (ferromagnetic in r²SCAN, unlike the real metal; the moments lower that metal by about 8 meV per Sr atom), ferromagnetic bcc Fe, fcc Pd (ferromagnetic in r²SCAN, unlike the real metal; the moments lower that metal by about 10 meV per Pd atom) and fcc Al.", "The magnetic order is undecided, since the lowest states are too close to rank with confidence."]}, "run_times": {"relaxation_and_ground_state": ["The learned potential PET-OMat, first guess at the structure, which DFT may not use (8 atoms): 7 s on 4 vCPUs (Intel Xeon).", "r²SCAN single point, 7 runs (8 atoms): from 14 s (288 k-points, light settings) to 43 s (288 k-points, spin-polarised, light settings) on 4 vCPUs (Intel Xeon), summing to 3.5 min.", "r²SCAN single point, 10 runs (spin-polarised): from 8 s (16 atoms, 144 k-points, light settings) to 74 s (32 atoms, 72 k-points, light settings) on 16 vCPUs, summing to 4.0 min.", "r²SCAN relaxation, 2 runs (spin-polarised, 5 steps): 17 s (16 atoms, 144 k-points) and 19 s (8 atoms, 288 k-points) on 16 vCPUs.", "r²SCAN single point with band energies (8 atoms, 576 k-points, bands at 244 k-points, spin-polarised): 31 s on 16 vCPUs (Intel Xeon).", "Together these used 97 vCPU-minutes."]}}